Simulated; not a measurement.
{"formula": "SrCu2F11", "space_group": "I4/mcm", "property": "altermagnetism and spin splitting", "method": {"name": "r²SCAN", "program": "dft", "known_error": "Its classing of a given order agreed with a second analysis for all 137 antiferromagnets in our tests, and r²SCAN overstated the largest splitting by 40% in the one metal that we set against photoemission (Yang et al., arXiv:2405.12575)."}, "notes": ["These values belong to the calculated collinear order, which may well not be the real one, and another order would have others.", "In the calculated order, spins are opposed in all of the Cu–Cu pairs at 4.55 Å and in none at 5.21 Å. The real crystal's pattern can be another.", "The remaining notes are on the crystal's structure and ground state.", "DFT overbinds the F₃⁻ ion. In our test of the free ion, F⁻ and F₂ bind by 1.03 eV in CCSD(T), but by 1.76 in r²SCAN and 1.24 in HSE06. So a crystal that holds it can seem more stable than it is, by about that difference for each ion. In our tests on three salts of Br₃⁻ and I₃⁻, which are measured from the solid halogens, r²SCAN and HSE06 differed by under 0.1 eV, against 0.6 to 0.7 for those of F₃⁻.", "r²SCAN can choose the wrong magnetic order, or give one to a crystal that really has none."], "caution": "Some of these results are doubtful; see the notes after them.", "values": {"is_altermagnet": true, "largest_spin_moment_within_a_sphere_μB": 0.31, "wave_type": "d", "mean_splitting_in_the_top_1_eV_of_filled_states_eV": 0.012, "mean_splitting_in_the_bottom_1_eV_of_empty_states_eV": 0.038, "largest_splitting_in_those_filled_states_eV": 0.112, "is_clearly_below_other_sorts_of_order": false, "best_other_order_less_best_altermagnet_meV_per_magnetic_atom": 0.0}, "structure": {"cell": {"a": 8.954, "c": 10.492}, "sites": [["Sr", "4a", 0, 0, 0.25], ["Cu", "8h", 0.2057, 0.7057, 0], ["F", "4d", 0, 0.5, 0], ["F", "8h", 0.3579, 0.8579, 0], ["F", "32m", 0.101, 0.2054, 0.382]], "relaxed_in": "r²SCAN", "starting_structure": "a calculated one from the Alexandria database"}, "ground_state": {"method": "r²SCAN", "program": "dft", "energy_above_hull_meV_per_atom": 115, "magnetic_order": "antiferromagnetic"}, "notes_on_the_results": {"notes": ["Those differ slightly, which adds to the error of any difference between the runs, and can by itself fail a check.", "It is an altermagnet, of d-wave type. No translation or inversion takes one spin's atoms to the other's, but a fourfold rotation does. So the two spins' bands are split, with a sign that changes across two surfaces through Γ. Of the orders that were searched, the best that isn't an altermagnet lies within 0.5 meV per Cu of it, which is too close to rank. That compares the best order of each sort on the structure and k-points of the search's rougher runs, and so leaves out what each gains by relaxing. An order that alternates from cell to cell is no altermagnet. For each of the 3 distinct ways to double the cell, the one that is most like this order was also run, with no atom moved from this order's own relaxed structure. The lowest of those, which alternates across the (001) planes, lies within 0.5 meV per Cu of it, which is too close to rank. The energy that is given for the best other order counts the lowest of the doubled cells too.", "The splittings leave out spin–orbit coupling, and are between each band and the same band of the other spin at its k-point. A mean splitting is over a mesh of 251 k-points that is skewed to keep off the planes where symmetry allows no splitting. The largest splitting found in the top 1 eV of the filled states is 0.11 eV, between −1.04 and −0.93 eV from the valence top, at a point near k = (0.77, 0.23, 0). Bands are paired in order of energy, which understates a splitting where they cross. Here k is in the reciprocal axes of the conventional cell.", "The remaining notes are on the crystal's structure and ground state.", "Without a U, the gap in r²SCAN of a compound with moments on an open d shell can be several times too narrow."]}, "run_times": {"this_property": ["r²SCAN single point with band energies (28 atoms, 5×5×5 k-mesh, bands at 125 k-points, spin-polarised): 71 s on 16 vCPUs (AMD EPYC).", "r²SCAN single point, 3 runs (spin-polarised): from 14 s (28 atoms, 4×4×4 k-mesh) to 55 s (56 atoms, 32 k-points) on 16 vCPUs (AMD EPYC), summing to 86 s.", "r²SCAN single point (56 atoms, 32 k-points, spin-polarised): 2.0 min on 16 vCPUs (AMD EPYC).", "Together these used 75 vCPU-minutes."]}}